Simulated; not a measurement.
{"formula": "Cs2LiRuCl6", "space_group": "P-3m1", "property": "lattice thermal conductivity", "of": {"temperature_K": 300}, "method": {"name": "the phonons' Boltzmann equation with three-phonon, four-phonon and isotope scattering but none by spins, and wave-like tunnelling between branches, on forces from r²SCAN+rVV10", "program": "The DFT code, phono3py 4.13 and FourPhonon 1.3, with our own scripts for the force constants", "known_error": "In our test of r²SCAN near 300 K on 7 crystals with such strongly damped phonons, it was typically a factor of 1.4 from the measured value, and mostly too low. None of those was a metal or a magnet, or held hydrogen."}, "notes": ["The crystal is taken as perfectly ordered, and any mixing of its elements on one kind of site, as in a solid solution, would usually lower the conductivity, and greatly if their masses differ widely.", "The conductivity is a mean over directions, for the perfect lattice as it is at 0 K, whether or not that survives to this temperature.", "The force constants were fitted to the forces in 50 randomly displaced supercells, with Born charges found by perturbation theory with PBEsol+U, on the crystal as relaxed in that, with a U of 3.5 eV on Ru.", "The strongest bonds set the cubic forces' share, which says little of a loosely held atom.", "The carriers' medians are weighted by the heat that each mode carries, and that of the free path needn't be the product of the other two. These medians follow whichever modes still carry the heat, so more scattering can raise them.", "Branches are counted from the lowest at each wavevector.", "The phonons' mesh has 891 wavevectors, and a listed mode's share of the heat is that of all its equivalent wavevectors together. The modes nearest Γ also stand for the longer waves that the mesh misses, so their shares, and those of the lowest frequencies, depend on the mesh.", "Tunnelling between branches is in the conductivity, and is left out of the shares of the heat and of the medians.", "The heat capacity and the diffusivity too are the vibrations' alone.", "Wavevectors q are in the reciprocal axes of the conventional cell.", "The remaining notes are on the crystal's structure and ground state.", "Without a U, the gap in r²SCAN+rVV10 of a compound with moments on an open d shell can be several times too narrow.", "r²SCAN+rVV10 can choose the wrong magnetic order, or give one to a crystal that really has none."], "caution": "Some of these results are doubtful; see the notes after them.", "values": {"conductivity_W_per_m_K": 1.0, "conductivity_by_axis_W_per_m_K": {"a": 0.84, "b": 0.84, "c": 1.3}, "isotopically_pure_conductivity_W_per_m_K": 1.0, "conductivity_in_100_nm_grains_W_per_m_K": 0.84, "conductivity_by_axis_within_one_100_nm_grain_W_per_m_K": {"a": 0.69, "b": 0.69, "c": 1.1}, "frequency_below_which_heat_is_carried_in_100_nm_grains_cm-1": {"50%": 37, "90%": 159}, "percent_of_heat_by_the_lowest_three_branches_in_100_nm_grains": 62, "lattice_thermal_diffusivity_mm2_per_s": 0.67, "isochoric_heat_capacity_MJ_per_m3_K": 1.49, "heat_carriers": {"median_free_path_nm": 11, "median_speed_km_per_s": 1.7, "median_lifetime_ps": 6.0, "percent_of_heat_capacity_that_carries_half_the_heat": 1.3}, "frequency_below_which_heat_is_carried_cm-1": {"50%": 33, "90%": 144}, "percent_of_heat_by_frequency_cm-1": {"0 to 20": 23, "20 to 40": 40, "40 to 60": 12, "60 to 80": 9, "80 to 100": 5, "100 to 120": 0, "120 to 140": 0, "140 to 160": 2, "160 to 180": 3, "180 to 200": 0, "over 200": 5}, "percent_of_heat_by_branch": {"1": 21, "2": 23, "3": 24, "4": 3, "5": 3, "6": 3, "7 to 30": 23}, "modes_that_carry_the_most_heat": [{"branch": 3, "at": "q = (1/9, 0, 0)", "equivalent_wavevectors": 6, "frequency_cm-1": 19, "speed_km_per_s": 3.1, "lifetime_ps": 28, "percent_of_heat": 6.0}, {"branch": 2, "at": "q = (1/9, 0, 0)", "equivalent_wavevectors": 6, "frequency_cm-1": 11, "speed_km_per_s": 1.8, "lifetime_ps": 46, "percent_of_heat": 3.4}, {"branch": 3, "at": "q = (0, 1/9, 1/11)", "equivalent_wavevectors": 6, "frequency_cm-1": 23, "speed_km_per_s": 2.8, "lifetime_ps": 20, "percent_of_heat": 2.9}, {"branch": 3, "at": "q = (0, 0, 1/11)", "equivalent_wavevectors": 2, "frequency_cm-1": 18, "speed_km_per_s": 3.4, "lifetime_ps": 35, "percent_of_heat": 2.7}, {"branch": 2, "at": "q = (1/9, 0, 1/11)", "equivalent_wavevectors": 6, "frequency_cm-1": 17, "speed_km_per_s": 2.1, "lifetime_ps": 31, "percent_of_heat": 2.7}, {"branch": 3, "at": "q = (1/9, 0, 1/11)", "equivalent_wavevectors": 6, "frequency_cm-1": 23, "speed_km_per_s": 2.8, "lifetime_ps": 18, "percent_of_heat": 2.6}, {"branch": 2, "at": "q = (0, 1/9, 1/11)", "equivalent_wavevectors": 6, "frequency_cm-1": 17, "speed_km_per_s": 2.1, "lifetime_ps": 25, "percent_of_heat": 2.1}, {"branch": 3, "at": "q = (1/9, 1/9, 1/11)", "equivalent_wavevectors": 12, "frequency_cm-1": 33, "speed_km_per_s": 2.7, "lifetime_ps": 8.5, "percent_of_heat": 1.9}], "heat_capacity_weighted_anharmonic_linewidth_percent_of_frequency": 7.5, "cubic_forces_at_classical_thermal_displacements_percent_of_harmonic": 23, "four_phonon_percent_of_heat_carrying_phonons_scattering": 12, "tunnelling_percent_of_conductivity": 13}, "structure": {"cell": {"a": 7.113, "c": 5.96}, "sites": [["Cs", "2d", "1/3", "2/3", 0.246], ["Li", "1a", 0, 0, 0], ["Ru", "1b", 0, 0, 0.5], ["Cl", "6i", 0.1571, 0.8429, 0.7325]], "relaxed_in": "r²SCAN+rVV10", "starting_structure": "a calculated one, made by putting other elements into a structure from the Materials Project or the Crystallography Open Database and relaxing it with the learned potential PET-OMat"}, "ground_state": {"method": "r²SCAN+rVV10", "program": "dft", "energy_above_hull_meV_per_atom": 0, "magnetic_order": "antiferromagnetic", "kind_of_order_is_decided_in_this_method": false}, "notes_on_the_results": {"notes": ["The forces are those of the antiferromagnetic state that was calculated, at 0 K. Its spins then have less symmetry than the crystal, so the fit averages the force constants over their domains, and misses the harmonic forces by 5.1%. Heat that the spins carry is left out, and so is their scattering of phonons. That scattering would lower the lattice's part, above all where the spins are disordered. In our test at 300 K, MnF₂, MnO and MnTe, and NiO and Fe₂O₃ with a U, came out at 0.7 to 1.4 times their measured conductivities, but Cr₂O₃ at 3.4 times.", "The conductivity would be 13% higher without four-phonon scattering, and 2% lower in the relaxation-time approximation.", "Our own correction for the longest sound waves, which phono3py's mesh samples poorly, gives 10% of the conductivity.", "The grains' walls are taken to scatter every phonon. The conductivity in grains includes 0.13 W/(m K) of tunnelling, which was calculated again with the walls' scattering added to the modes' widths. The values by axis within one grain include tunnelling.", "Tunnelling isn't calculated again for the mean values without four-phonon scattering and with one isotope of each element, but is held at 0.13 W/(m K).", "By the fitted force constants, the lowest optical mode at Γ is 48 cm⁻¹, moving the atoms mostly along c, with 100% of its kinetic energy on Cs; and the lowest mode of the waves that double the cell, at M, is 32 cm⁻¹, moving the atoms mostly along c, with 49% of its kinetic energy on Cl, 25% on Ru and 24% on Cs. Under 40 cm⁻¹ the fit can be off by tens of cm⁻¹, and can hide a weak instability. A mode can be low because its atoms are heavy, so these shares needn't show which atom is held most loosely.", "At 300 K its phonons are strongly damped. Heat then also shifts their frequencies, which is left out, and can change the value by a third or more.", "A separate calculation of its harmonic spectrum, by frozen waves, found no imaginary mode at its own wavevectors.", "The remaining notes are on the crystal's structure and ground state.", "The magnetic order is undecided, since the lowest states are too close to rank with confidence.", "In its magnetic order, a distortion strains the crystal by up to 0.3% and shifts atoms by up to 0.02 Å, which is averaged out in the structure that is given.", "The ground state leaves out spin–orbit coupling, which is strong on Ru, and can change or remove the moments, and with them the order and any gap."]}, "run_times": {"this_property": ["Drawing of randomly displaced supercells: 1 s on 4 vCPUs (Intel Xeon).", "r²SCAN+rVV10 single point, 54 runs (spin-polarised): from 62 s (60 atoms, 4 k-points) to 19 min (100 atoms, 6 k-points) on 16 vCPUs (Intel Xeon), summing to 3.2 h.", "PBEsol+U single point, 4 runs (20 atoms, spin-polarised): from 11 s (16 k-points, light settings) to 24 s (24 k-points) on 4 vCPUs (Intel Xeon), summing to 62 s.", "PBEsol+U single point (20 atoms, 81 k-points, spin-polarised): 8 s on 16 vCPUs (AMD EPYC).", "PBEsol+U search for the lowest filling of the orbitals, 2 runs (20 atoms, 8 k-points, spin-polarised, light settings): 10 s to 2.1 min each on 4 vCPUs (Intel Xeon).", "PBEsol+U relaxation (20 atoms, 24 k-points, spin-polarised, 5 steps): 18 s on 16 vCPUs (Intel Xeon).", "PBEsol+U single point with band energies, 2 runs (20 atoms, 81 k-points, spin-polarised): 9 s (bands at 10 k-points) and 26 s (bands at 47 k-points) on 16 vCPUs.", "PBEsol+U DFPT permittivity and Born charges with their ground state (20 atoms, 36 k-points, further k-points of its own for the field's response, spin-polarised): 3.1 min on 16 vCPUs (Intel Xeon).", "phono3py and FourPhonon, phonon Boltzmann transport with three-phonon scattering and randomly sampled four-phonon processes, after a fit of force constants to given forces (10 atoms, 891 three-phonon q-points): 2.4 min on 16 vCPUs (Intel Xeon).", "Together these used 53 vCPU-hours."]}}